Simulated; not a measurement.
{"material": "Al(111) on TiAl-ended Ti₃AlN(001) (antiperovskite structure)", "family": "metal films on ceramics with which they would react", "design": {"metal": "Al(111)", "substrate": "Ti3AlN(001):TiAl"}, "interface": "Al(111) on TiAl-ended Ti₃AlN(001) (antiperovskite structure)", "metal_structure": "fcc", "model": "A clean film on a clean face, at 0 K. It is strained to a common cell with at least six of its atoms to a layer, and never to a smaller one or a multiple of that, even where the two lattices match, so it usually meets the face at many different sites. The work of adhesion is the work to part them, or twice the metal's surface energy if that is less. The contact angle follows from it by the Young–Dupré equation.", "method": "r²SCAN+rVV10 with PAW at 450 eV, in the DFT code. The learned potential PET-MAD searched for the face's reconstruction and the film's placing, and DFT relaxed the lowest that it found, with the ceramic's lower half held and the film's outer layers rigid. There is no dipole correction. Each material's crystal and surface energy, and an insulator's band edges, were calculated once beforehand, and aren't among this design's timed runs.", "check_against_measurements": {"summary": "This method failed its check. On 45 pairs that would react, changes in the work of adhesion were 1.3 J/m² from those of liquid drops, mostly read at second hand, where 0.45 was allowed and predicting none gives 0.94. Under half of the large changes had the right sign. The drops' works were divided by 0.78, for temperature. A real drop lies on the products of its reaction, while this film lies on the unreacted crystal. The angle was not scored, and the height and any barrier are unchecked.", "properties": {}}, "warnings": ["This face's ending names its highest atoms, or an ionic crystal's highest cation, which needn't make up its whole outer plane."], "work_of_adhesion_J_per_m2": 2.06, "work_to_part_J_per_m2": 2.53, "work_to_part_before_sides_relax_J_per_m2": 2.89, "work_to_part_by_PET_MAD_J_per_m2": 2.28, "given_back_as_sides_relax_J_per_m2": {"film": 0.25, "ceramic": 0.11}, "contact_angle_degrees": 0, "metal_surface_energy_J_per_m2": 1.03, "ceramic_surface_energy_mean_of_both_faces_J_per_m2": 2.02, "first_layer_above_highest_ceramic_atom_angstrom": 2.17, "first_layer_to_nearest_ceramic_atom": {"Al–Ti": {"least_angstrom": 2.68, "mean_angstrom": 2.84, "film_atoms": 12, "film_atoms_near_the_least": 10, "near_means_within_angstrom": 0.35}, "Al–Al": {"least_angstrom": 2.62, "mean_angstrom": 2.91, "film_atoms": 12, "film_atoms_near_the_least": 9, "near_means_within_angstrom": 0.35}, "Al–N": {"least_angstrom": 4.45, "mean_angstrom": 4.68, "film_atoms": 12, "film_atoms_near_the_least": 9, "near_means_within_angstrom": 0.35}}, "in_the_top_angstrom_of_a_cell_of_the_bare_face": "1 Ti and 1 Al", "area_angstrom2": 84.2, "film_principal_strains": [0.0289, -0.0099], "angle_as_laid_between_film_shortest_in_plane_bond_and_face_shortest_repeat_degrees": 14.0, "k_mesh": [5, 2, 1], "crystals": ["Ti₃AlN is indexed in Pm-3m, with a = 4.105 Å, as DFT relaxed it. It started from the Materials Project's entry mp-10675, which PET-MAD relaxed first."], "structure_relaxed_by_PET_MAD": {"cell_angstrom": [[4.105, 4.105, 0.0], [-8.209, 12.314, 0.0], [0.0, 0.0, 26.546]], "elements": ["Ti", "Ti", "Ti", "Ti", "Ti", "Al", "Al", "Al", "Al", "Al", "Ti", "Ti", "Ti", "Ti", "Ti", "Ti", "Ti", "Ti", "Ti", "Ti", "N", "N", "N", "N", "N", "Ti", "Ti", "Ti", "Ti", "Ti", "Al", "Al", "Al", "Al", "Al", "Ti", "Ti", "Ti", "Ti", "Ti", "Ti", "Ti", "Ti", "Ti", "Ti", "N", "N", "N", "N", "N", "Al", "Al", "Al", "Al", "Al", "Al", "Al", "Al", "Al", "Al", "Al", "Al", "Al", "Al", "Al", "Al", "Al", "Al", "Al", "Al", "Al", "Al", "Al", "Al", "Al", "Al", "Al", "Al", "Al", "Al", "Al", "Al", "Al", "Al", "Al", "Al", "Al", "Al", "Al", "Al", "Al", "Al", "Al", "Al", "Al", "Al", "Al", "Al"], "positions_angstrom": [[-1.866, 6.4, 11.949], [-2.31, 10.157, 11.92], [-6.107, 10.379, 11.926], [2.121, 2.071, 11.919], [2.013, 5.905, 11.899], [-4.235, 8.135, 11.664], [-4.085, 12.371, 11.744], [-4.053, 16.422, 11.767], [-0.058, 3.982, 11.687], [0.179, 8.327, 11.82], [-2.037, 8.214, 9.778], [-2.102, 12.308, 9.746], [-6.118, 12.32, 9.766], [2.032, 4.093, 9.764], [-2.028, 4.11, 9.782], [-4.102, 6.147, 9.784], [-4.116, 10.245, 9.764], [-4.099, 14.401, 9.761], [-0.003, 1.992, 9.751], [0.008, 6.186, 9.785], [-2.036, 6.171, 9.82], [-2.059, 10.252, 9.805], [-6.157, 10.265, 9.795], [2.057, 2.051, 9.79], [2.049, 6.15, 9.792], [-2.052, 6.157, 7.698], [-2.052, 10.262, 7.698], [-6.157, 10.262, 7.698], [2.052, 2.052, 7.698], [2.052, 6.157, 7.698], [-4.105, 8.209, 7.698], [-4.105, 12.314, 7.698], [0.0, 0.0, 7.698], [0.0, 4.105, 7.698], [0.0, 8.209, 7.698], [-2.052, 8.21, 5.819], [-2.052, 12.314, 5.819], [-6.157, 12.314, 5.819], [2.052, 4.105, 5.819], [-2.052, 4.105, 5.819], [-4.104, 6.157, 5.82], [-4.104, 10.262, 5.82], [-4.104, 14.366, 5.82], [0.0, 2.052, 5.82], [0.0, 6.157, 5.82], [-2.052, 6.158, 5.5], [-2.052, 10.262, 5.5], [-6.156, 10.262, 5.5], [2.053, 2.053, 5.5], [2.053, 6.158, 5.5], [-2.175, 16.437, 13.918], [-2.029, 12.6, 13.841], [-9.543, 22.506, 14.407], [-6.923, 21.888, 14.292], [-6.303, 19.285, 14.351], [-5.782, 16.372, 14.009], [0.007, 18.377, 13.856], [-0.045, 14.82, 14.033], [-7.411, 24.577, 14.122], [-4.827, 24.016, 14.255], [-4.212, 21.449, 14.092], [-3.819, 18.574, 13.947], [-2.374, 17.427, 16.451], [-1.69, 14.711, 16.386], [-9.213, 24.31, 16.42], [-6.48, 23.586, 16.517], [-5.74, 20.852, 16.507], [-5.085, 18.078, 16.469], [-4.414, 15.377, 16.346], [0.364, 16.758, 16.196], [-7.182, 26.316, 16.501], [-8.488, 21.495, 16.573], [-3.745, 22.857, 16.515], [-3.066, 20.123, 16.379], [-1.882, 18.987, 18.743], [-1.198, 16.25, 18.743], [-0.514, 13.514, 18.743], [-5.987, 25.144, 18.743], [-5.303, 22.408, 18.743], [-4.619, 19.671, 18.743], [-3.935, 16.934, 18.743], [-3.251, 14.198, 18.743], [-2.566, 11.462, 18.743], [-8.039, 23.092, 18.743], [-7.355, 20.355, 18.743], [-6.671, 17.619, 18.743], [-2.794, 15.794, 21.046], [-2.11, 13.058, 21.046], [-9.636, 22.636, 21.046], [-6.899, 21.951, 21.046], [-6.215, 19.215, 21.046], [-5.531, 16.478, 21.046], [-0.742, 17.847, 21.046], [-0.058, 15.11, 21.046], [-7.583, 24.688, 21.046], [-4.847, 24.004, 21.046], [-4.163, 21.267, 21.046], [-3.479, 18.531, 21.046]]}, "structure_relaxed_by_DFT": {"cell_angstrom": [[4.105, 4.105, 0.0], [-8.209, 12.314, 0.0], [0.0, 0.0, 26.546]], "elements": ["Ti", "Ti", "Ti", "Ti", "Ti", "Al", "Al", "Al", "Al", "Al", "Ti", "Ti", "Ti", "Ti", "Ti", "Ti", "Ti", "Ti", "Ti", "Ti", "N", "N", "N", "N", "N", "Ti", "Ti", "Ti", "Ti", "Ti", "Al", "Al", "Al", "Al", "Al", "Ti", "Ti", "Ti", "Ti", "Ti", "Ti", "Ti", "Ti", "Ti", "Ti", "N", "N", "N", "N", "N", "Al", "Al", "Al", "Al", "Al", "Al", "Al", "Al", "Al", "Al", "Al", "Al", "Al", "Al", "Al", "Al", "Al", "Al", "Al", "Al", "Al", "Al", "Al", "Al", "Al", "Al", "Al", "Al", "Al", "Al", "Al", "Al", "Al", "Al", "Al", "Al", "Al", "Al", "Al", "Al", "Al", "Al", "Al", "Al", "Al", "Al", "Al", "Al"], "positions_angstrom": [[-1.891, 6.36, 11.922], [-2.277, 10.206, 11.853], [-6.104, 10.389, 11.881], [2.114, 2.086, 11.876], [2.014, 5.928, 11.848], [-4.216, 8.158, 11.693], [-4.083, 12.386, 11.784], [-4.059, 16.433, 11.808], [-0.061, 4.001, 11.724], [0.155, 8.325, 11.825], [-2.04, 8.218, 9.8], [-2.092, 12.316, 9.764], [-6.124, 12.327, 9.783], [2.03, 4.096, 9.786], [-2.028, 4.113, 9.792], [-4.092, 6.164, 9.791], [-4.11, 10.262, 9.783], [-4.094, 14.411, 9.779], [-0.007, 2.0, 9.783], [0.006, 6.184, 9.812], [-2.042, 6.165, 9.795], [-2.042, 10.262, 9.77], [-6.153, 10.27, 9.768], [2.052, 2.055, 9.763], [2.046, 6.164, 9.762], [-2.052, 6.157, 7.698], [-2.052, 10.262, 7.698], [-6.157, 10.262, 7.698], [2.052, 2.052, 7.698], [2.052, 6.157, 7.698], [-4.105, 8.209, 7.698], [-4.105, 12.314, 7.698], [0.0, 0.0, 7.698], [0.0, 4.105, 7.698], [0.0, 8.209, 7.698], [-2.052, 8.21, 5.819], [-2.052, 12.314, 5.819], [-6.157, 12.314, 5.819], [2.052, 4.105, 5.819], [-2.052, 4.105, 5.819], [-4.104, 6.157, 5.82], [-4.104, 10.262, 5.82], [-4.104, 14.366, 5.82], [0.0, 2.052, 5.82], [0.0, 6.157, 5.82], [-2.052, 6.158, 5.5], [-2.052, 10.262, 5.5], [-6.156, 10.262, 5.5], [2.053, 2.053, 5.5], [2.053, 6.158, 5.5], [-2.096, 16.467, 13.896], [-2.025, 12.655, 13.867], [-9.549, 22.536, 14.364], [-6.952, 21.887, 14.286], [-6.294, 19.308, 14.316], [-5.797, 16.418, 14.009], [0.018, 18.443, 13.84], [-0.012, 14.812, 14.009], [-7.412, 24.574, 14.148], [-4.833, 24.015, 14.246], [-4.234, 21.442, 14.143], [-3.806, 18.558, 13.946], [-2.373, 17.418, 16.422], [-1.711, 14.687, 16.332], [-9.21, 24.298, 16.406], [-6.467, 23.563, 16.497], [-5.76, 20.835, 16.493], [-5.09, 18.064, 16.43], [-4.423, 15.366, 16.332], [0.348, 16.744, 16.15], [-7.184, 26.301, 16.464], [-8.509, 21.489, 16.532], [-3.737, 22.855, 16.49], [-3.07, 20.112, 16.367], [-1.883, 18.98, 18.717], [-1.199, 16.244, 18.717], [-0.515, 13.508, 18.717], [-5.988, 25.138, 18.717], [-5.304, 22.401, 18.717], [-4.62, 19.665, 18.717], [-3.936, 16.928, 18.717], [-3.252, 14.192, 18.717], [-2.568, 11.455, 18.717], [-8.04, 23.085, 18.717], [-7.356, 20.349, 18.717], [-6.672, 17.612, 18.717], [-2.796, 15.788, 21.02], [-2.111, 13.051, 21.02], [-9.637, 22.629, 21.02], [-6.9, 21.945, 21.02], [-6.216, 19.208, 21.02], [-5.532, 16.472, 21.02], [-0.743, 17.84, 21.02], [-0.059, 15.104, 21.02], [-7.584, 24.681, 21.02], [-4.848, 23.997, 21.02], [-4.164, 21.261, 21.02], [-3.48, 18.524, 21.02]]}, "work_of_adhesion_is_capped": "The calculated work to part is larger than the metal's own work of cohesion, so the work of adhesion is the latter. The work to part is the interface's, and a margin of under about 0.1 J/m² doesn't settle which would break first.", "notes_on_the_results": {"warnings": ["By PET-MAD's energies of known phases, these two would react, by 0.22 eV an atom. This is their contact before any new phase has grown."]}, "run_times": ["search of a film's placings with PET-MAD (98 atoms): 72 s on 16 vCPUs (AMD EPYC).", "r²SCAN+rVV10 relaxation of a slab, 5 runs (48 to 98 atoms): 43 to 588 s each on 16 vCPUs (Intel Xeon)."]}